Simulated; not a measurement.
{"formula": "Ti2Fe2IrPtGa2", "space_group": "P-4m2", "property": "magnetic ground state among collinear orders", "method": {"name": "r²SCAN", "program": "dft", "known_error": "On metals of V to Ni other than oxides and halides in our tests, it told rightly whether a magnet has a net moment or is an antiferromagnet in 82 of 96, made strong magnets' net moments 14% too large on average, and gave moments to 13 of 22 that have no magnetic order. Its competing phases and elements may have used any of our builds. Put on one zero, their energies agreed within 0.13 meV per atom in nine of ten, but about one magnetic run in fifty ended in another state."}, "notes": ["The moments are spins alone, and a site's is that within a sphere whose radius is about 0.4 of its atom's shortest bond.", "A label such as Fe1 counts that element's sites, in the structure's order.", "The values with spin–orbit coupling rest on a further run, with no atom moved and the spins started along c. All the others leave it out.", "r²SCAN puts the magnetic metals Cr, Fe and Co too low in energy beside many of their compounds, so one that has been made can seem unstable, most of all where that element is among its competing phases.", "Plain r²SCAN's moments in the antiferromagnetic metals that we tested were about right where the measured ones are large, but 1 to 2 μB too high where those are about 2 μB or less. Plain r²SCAN also gives moments, small or large, to many metals that have no magnetic order."], "caution": "Some of these results are doubtful; see the notes after them.", "structure": {"cell": {"a": 4.234, "c": 6.121}, "sites": [["Ti", "2g", 0, 0.5, 0.2451], ["Fe", "1a", 0, 0, 0], ["Fe", "1c", 0.5, 0.5, 0.5], ["Ir", "1b", 0.5, 0.5, 0], ["Pt", "1d", 0, 0, 0.5], ["Ga", "2g", 0, 0.5, 0.751]], "relaxed_in": "r²SCAN", "starting_structure": "a calculated one from the Open Quantum Materials Database"}, "values": {"magnetic_order": "antiferromagnetic", "kind_of_order_is_decided_in_this_method": true, "net_moment_μB_per_formula_unit": 0.0, "site_moments_μB": {"Ti": [0.13, -0.13, 0.0], "Fe1": [1.6, -1.6], "Fe2": [2.15, -2.15], "Ir": [0.11, -0.11], "Pt": [0.06, -0.06]}, "with_spin_orbit": {"sizes_of_spin_moments_μB": {"Fe": {"from": 1.63, "to": 2.2}}}, "without_it_on_the_same_k_points": {"sizes_of_spin_moments_μB": {"Fe": {"from": 1.63, "to": 2.19}}}, "list_of_orders": [{"order": "the ground state's order (spins opposed in half of the Fe1–Fe1 pairs at 4.21 Å, all of the Fe2–Fe2 pairs at 4.21 Å, half of the Fe1–Fe2 pairs at 4.27 Å and none of the Fe1–Fe1 pairs at 6.13 Å)", "energy_meV_per_magnetic_atom": -114}, {"order": "spins opposed in half of the Fe1–Fe1 pairs at 4.21 Å, half of the Fe2–Fe2 pairs at 4.21 Å, 3/4 of the Fe1–Fe2 pairs at 4.27 Å and none of the Fe1–Fe1 pairs at 6.13 Å", "energy_meV_per_magnetic_atom": -99}, {"order": "spins opposed in none of the Fe1–Fe1 pairs at 4.21 Å, none of the Fe2–Fe2 pairs at 4.21 Å, all of the Fe1–Fe2 pairs at 4.27 Å and none of the Fe1–Fe1 pairs at 6.13 Å", "energy_meV_per_magnetic_atom": -95}, {"order": "spins opposed in all of the Fe1–Fe1 pairs at 4.21 Å, all of the Fe2–Fe2 pairs at 4.21 Å, half of the Fe1–Fe2 pairs at 4.27 Å and none of the Fe1–Fe1 pairs at 6.13 Å", "energy_meV_per_magnetic_atom": -89}, {"order": "parallel spins (0.9 to 1.4 μB on Fe)", "energy_meV_per_magnetic_atom": 0}]}, "ground_state": {"method": "r²SCAN", "program": "dft", "energy_above_hull_meV_per_atom": 56}, "notes_on_the_results": {"notes": ["By their coarse meshes of k-points, the list's energies can be several meV off.", "Spins are opposed in half of the Fe1–Fe1 pairs at 4.23 Å and in all of the Fe2–Fe2 pairs at 4.23 Å.", "This is the lowest state found from 18 collinear starts. The list's distances and energies, per Fe, are from rougher runs with fewer k-points, on the structure relaxed from parallel spins. With the two compared states relaxed and with the full k-points, this state lies 117 meV per Fe below parallel spins. The list leaves out further states, from −56 up.", "In its magnetic order, a distortion shifts atoms by up to 0.02 Å, which is averaged out in the structure that is given."]}}